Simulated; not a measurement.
{"formula": "Cs5BiMo4O16", "space_group": "C2/c", "property": "point defect", "of": {"defect": "O vacancy", "site": ["O", "8f", 0.0027, 0.0753, 0.5799]}, "method": {"name": "HSE06 supercell at one k-point, with the atoms held where r²SCAN left them after a search in PBEsol, and corrected for its size", "program": "VASP 6.6.1, with our DFT code for the band gap and the permittivities, and pydefect 0.10.1 for the correction", "known_error": "Seven anion vacancies' levels were 0.5 eV from measured ones on average."}, "notes": ["In such a compound of Bi and Mo, HSE06's gap may be too wide as well as too narrow, and the levels' depths err with it.", "The remaining notes are on the crystal's structure and ground state.", "With spin–orbit coupling a gap in r²SCAN is usually too narrow, so it needn't be nearer the real one than the gap without."], "caution": "Some of these results are doubtful; see the notes after them.", "structure": {"cell": {"a": 8.393, "b": 25.449, "c": 10.475, "beta": 109.98}, "sites": [["Cs", "4e", 0, 0.0606, 0.25], ["Cs", "8f", 0.1106, 0.4405, 0.9434], ["Cs", "8f", 0.121, 0.1879, 0.948], ["Bi", "4e", 0, 0.3043, 0.25], ["Mo", "8f", 0.2094, 0.3122, 0.6386], ["Mo", "8f", 0.2247, 0.0725, 0.6468], ["O", "8f", 0.0027, 0.0753, 0.5799], ["O", "8f", 0.0268, 0.31, 0.4829], ["O", "8f", 0.1084, 0.1792, 0.4024], ["O", "8f", 0.1918, 0.363, 0.7453], ["O", "8f", 0.1893, 0.3658, 0.2648], ["O", "8f", 0.1996, 0.4388, 0.4862], ["O", "8f", 0.2119, 0.4809, 0.2419], ["O", "8f", 0.2284, 0.2511, 0.727]], "relaxed_in": "r²SCAN", "starting_structure": "a calculated one from the Materials Project"}, "values": {"host_band_gap_eV": 4.87, "stable_charges": [2, 1, 0], "further_charges_may_be_stable": true, "transition_levels": [{"charges": "+2/+1", "above_valence_band_eV": 2.98, "below_conduction_band_eV": 1.89}, {"charges": "+1/0", "above_valence_band_eV": 3.59, "below_conduction_band_eV": 1.28}]}, "ground_state": {"method": "r²SCAN", "program": "our DFT code", "energy_above_hull_meV_per_atom": 0, "magnetic_order": "none"}, "notes_on_the_results": {"notes": ["Charges from +2 to 0 were calculated, in a supercell of 104 atoms whose images lie 11.0 Å apart. There, at one mean-value k-point, away from Γ, VASP relaxed nine defect structures with PBEsol, and then, with r²SCAN, the best at each charge that the defect held. A relaxation stops, often at its first step in the second functional, once it is predicted to gain under 4 meV more in the first or 8 meV in the second, and that gain is counted. One that runs out of steps may have up to 50 meV left. The size correction (after Kumagai and Oba) uses a static permittivity of 7.6 to 14.1 by axis. Of three sites it is on the one that is lowest at a charge of +2, by 0.07 and 0.21 eV in PBEsol. Its other charges were started only there, and on another site its levels may differ. Of the eight sites that O has, only three were calculated.", "VASP then ran HSE06 on three of the defect's structures and on the perfect cell, with the atoms held. Those are the states that were stable in r²SCAN or might become so, and the hybrid hasn't tested any other charge. The valence-band top is the perfect cell's highest level, moved by r²SCAN's step from its k-point to the true top, and the gap of 4.9 eV is HSE06's by our DFT code. These values leave out spin–orbit coupling, which narrows the ground state's gap by 0.45 eV.", "As the Fermi level rises through the gap, the defect's charge goes from +2 to +1, then 0. (+2/+1) lies 2.98 eV above the valence-band top and 1.89 eV below the conduction-band bottom. (+1/0) lies 3.59 eV above the valence-band top and 1.28 eV below the conduction-band bottom. No negative state was found to be stable in the gap.", "Counting from the valence-band top, the study from r²SCAN's energies, in the same gap, has (+2/+1) at 3.03 eV; (+1/0) at 3.48 eV.", "At a charge of +2, one O atom nearby moves 2.8 Å, into the empty site (so that the vacancy is then on that atom's site), and then has 1 Mo at 1.72 Å. At a charge of +1, with one unpaired electron and 81% of the atoms' spin on one Mo, one O atom nearby moves 2.9 Å, into the empty site (so that the vacancy is then on that atom's site), and then has 1 Mo at 1.74 Å. At a charge of 0, one O atom nearby moves 3.1 Å, into the empty site (so that the vacancy is then on that atom's site), and then has 1 Mo at 1.75 Å.", "At a charge of +1, HSE06 leaves a force of 1.3 eV/Å, net of any in the perfect cell, on an atom, so that state might gain up to some tenths of an eV by relaxing.", "No run was made at a negative charge, since the search stops where PBEsol shows no level of the defect's own for more electrons, so such a state isn't ruled out.", "At a charge of +2, +1 and 0 the vacancy has moved from the site that is named to a neighbouring one, which may be of another kind. Only the nearest neighbours are listed, so longer bonds may be left out.", "The remaining notes are on the crystal's structure and ground state.", "The ground state's band edges weren't searched for again with spin–orbit coupling, so its gap with that may be too wide.", "Without spin–orbit coupling, a wide gap in r²SCAN of an oxide of Bi is typically within about 10% of the measured edge of absorption."]}, "run_times": {"this_property": ["Our DFT code, r²SCAN single point (52 atoms, 10 k-points): 12 s on 16 vCPUs (AMD EPYC).", "Our DFT code, HSE06 single point with band energies (52 atoms, 6 k-points, bands at 1 k-point): 6.3 min on 32 vCPUs (Intel Xeon).", "Our DFT code, r²SCAN single point with band energies (52 atoms, 20 k-points, bands at 4 k-points): 53 s on 16 vCPUs (Intel Xeon).", "Our DFT code, r²SCAN DFPT Γ-point phonons, permittivity and Born charges with their ground state (52 atoms, 10 k-points, further k-points of its own for the field's response): 4.5 min on 16 vCPUs (AMD EPYC).", "pydefect, finite-size charge corrections, 11 runs: 2 to 4 s each on 4 vCPUs, summing to 29 s.", "Its runs, timed or not, include those on the perfect crystal, and the semilocal search for the defect's structures."]}}